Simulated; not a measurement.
{"formula": "Ba3Zn4Ge4", "space_group": "Immm", "property": "relaxed structure and formation energy", "method": {"name": "r²SCAN", "program": "dft", "known_error": "On alloys and other crystals with few anions or none in our tests, it missed measured formation enthalpies by 0.05 eV per atom and volumes by 1.5% on average. Its competing phases and elements may have used one too. Put on one zero, their energies agreed within 0.13 meV per atom in nine of ten, but about one magnetic run in fifty ended in another state."}, "notes": ["A learned potential took the relaxation's first steps, and DFT finished it. No distortion of lower symmetry was looked for, except any that an order of spins or orbitals brings, so the crystal may be unstable against one.", "The hull is built from a list of measured and predicted phases of these elements, in the same method. Most of those were relaxed by a learned potential and then loosely by DFT, which in a few left the potential's cell as it was.", "The states at the Fermi level are averaged over about 0.1 eV.", "A label such as Ba1 counts that element's sites, in the structure's order.", "The formation energy is relative to bcc Ba, hcp Zn and diamond Ge.", "Our list of phases has no other structure of this formula, so none was compared."], "values": {"formation_energy_eV_per_atom": -0.521, "energy_above_hull_meV_per_atom": 9, "cohesive_energy_eV_per_atom": 3.02, "band_gap_eV": 0.0, "states_at_fermi_level_per_eV_per_atom": 0.22, "unenhanced_sommerfeld_coefficient_mJ_per_K2_per_mol_of_atoms": 0.51, "density_g_per_cm3": 5.89, "volume_Å3_per_atom": 24.71, "magnetic_order": "none", "dimensions_of_bonding": 3, "is_polar": false, "nearest_neighbours_Å": {"Zn–Ge": 2.51, "Ba–Zn": 3.38}, "neighbours": {"Ba1": "4 Zn at 3.45 Å and 8 Ge at 3.51 Å", "Ba2": "8 Zn (2 at 3.38, 2 at 3.43 and 4 at 3.56 Å) and 6 Ge (4 at 3.46 and 2 at 3.53 Å) [1 more Ge at 3.87 Å]", "Zn1": "4 Ge (2 at 2.58 and 2 at 2.79 Å), 4 Zn at 3.27 Å and 4 Ba (2 at 3.38 and 2 at 3.43 Å)", "Zn2": "3 Ge (2 at 2.51 and 1 at 2.55 Å) and 6 Ba (2 at 3.45 and 4 at 3.56 Å)", "Ge1": "2 Zn at 2.51 Å, 1 Ge at 2.60 Å and 6 Ba (4 at 3.51 and 2 at 3.53 Å)", "Ge2": "5 Zn (1 at 2.55, 2 at 2.58 and 2 at 2.79 Å) and 4 Ba at 3.46 Å [1 more Ba at 3.87 Å]"}, "lowest_mixture_of_other_formulas": [{"formula": "Ba3Zn2Ge4", "space_group": "C2/m", "share_of_atoms": 0.709, "formation_energy_eV_per_atom": -0.62, "structure_is_from": "Alexandria"}, {"formula": "BaZn13", "space_group": "Fm-3c", "share_of_atoms": 0.17, "formation_energy_eV_per_atom": -0.216, "structure_is_from": "the Materials Project"}, {"formula": "BaZn2Ge2", "space_group": "I4/mmm", "share_of_atoms": 0.121, "formation_energy_eV_per_atom": -0.446, "structure_is_from": "the Materials Project"}], "energy_above_that_mixture_meV_per_atom": 9}, "structure": {"cell": {"a": 4.434, "b": 4.795, "c": 25.576}, "sites": [["Ba", "2a", 0, 0, 0], ["Ba", "4j", 0.5, 0, 0.1523], ["Zn", "4i", 0, 0, 0.2521], ["Zn", "4j", 0.5, 0, 0.4032], ["Ge", "4i", 0, 0, 0.4492], ["Ge", "4j", 0.5, 0, 0.3035]], "relaxed_in": "r²SCAN", "before_relaxation": {"source": "a calculated one from the Open Quantum Materials Database", "space_group": "Immm", "cell": {"a": 4.485, "b": 4.802, "c": 25.869}, "sites": [["Ba", "2a", 0, 0, 0], ["Ba", "4j", 0.5, 0, 0.1517], ["Zn", "4i", 0, 0, 0.2516], ["Zn", "4j", 0.5, 0, 0.4033], ["Ge", "4i", 0, 0, 0.4497], ["Ge", "4j", 0.5, 0, 0.3036]]}}, "notes_on_the_results": {"notes": ["The relaxed crystal is itself among the listed phases, one from OQMD.", "No lower state came from starting with parallel spins.", "Its electrons could fill whole bands, but these overlap the next by at least 1.07 eV."]}, "run_times": {"relaxation_and_ground_state": ["The learned potential PET-MAD, first guess at the structure, which DFT may not use (11 atoms): 12 s on 4 vCPUs (AMD EPYC).", "r²SCAN single point, 4 runs (11 atoms): from 19 s (128 k-points, light settings) to 28 s (128 k-points, spin-polarised, light settings) on 4 vCPUs (AMD EPYC), summing to 93 s.", "r²SCAN single point (11 atoms, 432 k-points): 11 s on 16 vCPUs (AMD EPYC).", "r²SCAN relaxation, 2 runs (11 atoms): 11 s (144 k-points, 4 steps) and 18 s (432 k-points, 3 steps) on 16 vCPUs (AMD EPYC).", "r²SCAN single point with band energies (11 atoms, 160 k-points, bands at 147 k-points): 17 s on 16 vCPUs (AMD EPYC).", "Together these used 22 vCPU-minutes."]}}